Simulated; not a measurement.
{"what": "Modifying a surface, as before an etch: added Cl, on bare VN(100)", "coverage": "12 Cl atoms in the cell, which is 17.9 per nm², or 3/2 for each (1×1) cell of the unreconstructed face", "series": "The coverage changes, through 1, 2, 4, 6, 8 and 12 in the cell.", "method": "Plane-wave PAW DFT in our DFT code, with a smooth cutoff centred on 570 eV, a shifted 4×4 mesh, a dipole correction, and Gaussian smearing of 0.2 eV, extrapolated to zero. Slabs and gases were relaxed in r²SCAN+rVV10. RPBE and rev-vdW-DF2 are single points on the r²SCAN+rVV10 structures and lattice, and of those only rev-vdW-DF2 has dispersion. The cell keeps the untreated lattice, so a modified layer can be strained. Energies have no zero-point, thermal or spin–orbit terms, and none is a barrier. Each slab's energy had a search for lower electronic states, spin-polarised ones included. Each gas is the lowest of a few shapes, in each functional's own lowest spin, which needn't be the measured ground state.", "starting_surface": "V₃₂N₃₂, over 67.0 Å². The slab was cut from the bulk crystal, with 4 atomic layers. The lowest 2 are held at the bulk's places.", "search": "Basin hopping with short anneals, on the learned potentials PET-MAD-XS and PET-MAD-S (1.6), which have no spin, tried 12,384 structures, with the added atoms on the surface, in its bonds and beneath it. From the lowest, 400 more were tried on another learned potential. The lowest structures on like materials and with other added elements were also tried here, first on a learned potential. The surface's own atoms could move, but none was added or lost. A structure didn't count if a molecule had come off, if two like added atoms had bonded, if one lay among the held atoms, or if it stood over 6 Å above the starting top. DFT calculated 20 of them and relaxed 10, with PET-MAD-S choosing the optimiser's steps. The lowest in this cell needn't be the real surface's form, nor one that it can reach.", "known_errors": "This surface's values haven't been checked against measurements. On elemental metals, r²SCAN+rVV10 overbound 14 measured adatoms by a mean 12% of their bonds (0.41 eV), and RPBE erred by 5%. Against nine measured enthalpies of reactions among main-group gases, the bare electronic energies were off by a mean 2% (0.16 eV) in r²SCAN+rVV10, 8% in RPBE, 5% in rev-vdW-DF2 and 2% in HSE06. Against four of tungsten's fluorides, which also lack spin–orbit coupling, r²SCAN+rVV10 overbound by a mean 7% (0.9 eV). Removal energies haven't been checked against measurements, and aren't etch rates. They can jump by several eV between coverages, with how well the hole heals. Of about 1,600 whose remaining atoms another calculation also reached, a fifth were over 10% lower with the rest in its lowest known form. RPBE's removal energies can be far below the others'. In one test each on Si, TiN and HfO₂, relaxing the slabs in RPBE at its own volume raised them by 1, 5 and 19% (up to 0.65 eV), which closed under a fifth of that difference. A second search, twice as hard and from another seed, ended over 0.05 eV a cell above or below the first in 3 of 78 plain overlayers, and in 33 of 76 rebuilt layers. Those 33 differed by a median 3% of the mean reaction energy (0.04 eV), and four by over 10%. On the same structures and one k-point, VASP differed from our DFT code by a mean 0.7% in both 173 reaction energies (0.01 eV) and 100 removal energies (0.03 eV). Lower structures can still have been missed. A rebuilt layer's shift of levels depends on the structure that its search ended in, which all the methods share. In 76 such layers a second search moved it by a mean 22% (0.24 eV) in r²SCAN+rVV10, and by up to 2 eV, with a change of sign. It moved 78 plain overlayers' shifts by a mean 4%, and seven of those by 0.05 to 0.5 eV. ", "doubts": ["Some of these results are doubtful; see the notes after them."], "lowest_structure_in_r²SCAN+rVV10": "Back bonds broken in the cell: 15. Added atoms that lie beneath a neighbour: 3. Atoms other than H, N, O, S and halogens that lie over 1.2 Å from the starting places that they best match: 3 V (up to 5.1 Å; 3 lifted by over 1.5 Å, and at most 4.3). New bonds among the surface's own atoms: 2 V–N.", "reaction_energies_eV (negative is downhill)": [{"reaction": "1/2 Cl₂(g) → Cl(surface)", "mean_from_the_starting_surface": {"r²SCAN+rVV10": -1.45, "RPBE": -0.9, "rev-vdW-DF2": -1.21}, "methods_on_its_sign": "they agree", "mean_from_8_to_12_in_the_cell": {"r²SCAN+rVV10": -0.96, "RPBE": -0.48, "rev-vdW-DF2": -0.87}}, {"reaction": "Cl(g) → Cl(surface)", "mean_from_the_starting_surface": {"r²SCAN+rVV10": -2.76, "RPBE": -2.19, "rev-vdW-DF2": -2.62}, "methods_on_its_sign": "they agree"}, {"reaction": "HCl(g) → Cl(surface) + 1/2 H₂(g)", "mean_from_the_starting_surface": {"r²SCAN+rVV10": -0.49, "RPBE": 0.01, "rev-vdW-DF2": -0.35}, "methods_on_its_sign": "too near zero to tell"}], "taking_off_an_atom": {"about": "The energy to take one atom of the surface into the gas, alone or with ligands from within 5 Å. PET-MAD-S ranked up to 12 unlike atoms that have enough within that reach, mostly with only their own and the nearest others, and DFT relaxed what the easiest of those left behind. That had no further search, so each value is an upper bound on its reaction's energy in this cell. A lone atom was taken from a modified site. Bonds and moves are net changes, since a like atom can drop into the hole. Only these products were tried.", "from_this_surface": [{"leaves_as": "VCl₃(g)", "its_unpaired_electrons_in_r²SCAN+rVV10": 2, "energy_eV": {"r²SCAN+rVV10": 1.81, "RPBE": -0.04, "rev-vdW-DF2": 1.68}, "methods_on_the_sign": "they disagree, though the two with dispersion agree", "bonds_cut": {"V–Cl": 3}, "its_ligands": "It had 3 of its 3 ligands already.", "atoms_tried": 5, "largest_move_of_the_rest_Å": 0.99, "doubts": ["Some of these results are doubtful; see the notes after them."], "notes_on_the_results": {"doubts": ["In r²SCAN+rVV10 the program warned of: unconfirmed state.", "In RPBE the program warned of: unconfirmed state.", "In rev-vdW-DF2 the program warned of: unconfirmed state."]}}, {"leaves_as": "VCl₄(g)", "its_unpaired_electrons_in_r²SCAN+rVV10": 1, "energy_eV": {"r²SCAN+rVV10": 0.49, "RPBE": -2.05, "rev-vdW-DF2": 0.04}, "methods_on_the_sign": "they disagree, though the two with dispersion agree", "bonds_cut": {"V–Cl": 3}, "its_ligands": "It had 4 of its 4 ligands already.", "atoms_tried": 5, "largest_move_of_the_rest_Å": 0.56, "doubts": ["Some of these results are doubtful; see the notes after them."], "notes_on_the_results": {"doubts": ["It's magnetic in r²SCAN+rVV10 (31.1 μB over all atoms) but hardly or not at all in rev-vdW-DF2, so that may be r²SCAN's known excess of magnetism.", "In r²SCAN+rVV10 the program warned of: unconfirmed state.", "In RPBE the program warned of: unconfirmed state."]}}], "from_the_starting_surface": [{"leaves_as": "V(g)", "its_unpaired_electrons_in_r²SCAN+rVV10": 5, "energy_eV": {"r²SCAN+rVV10": 7.63, "RPBE": 6.79, "rev-vdW-DF2": 8.02}, "methods_on_the_sign": "they agree", "bonds_cut": {"V–N": 5}, "atoms_tried": 1, "largest_move_of_the_rest_Å": 0.19, "doubts": ["Some of these results are doubtful; see the notes after them."], "with_the_rest_in_its_lowest_known_form": {"about": "Another calculation reached a lower structure of the remaining atoms, by taking VBr₄ off the surface with added Br (4 in the cell). Getting there from this one may take several hops, which weren't calculated, or only another order of the spins.", "energy_eV": {"r²SCAN+rVV10": 7.47, "RPBE": 6.84, "rev-vdW-DF2": 8.05}, "doubts": ["Some of these results are doubtful; see the notes after them."], "notes_on_the_results": {"doubts": ["It's magnetic in r²SCAN+rVV10 (34.9 μB over all atoms) but hardly or not at all in rev-vdW-DF2, so that may be r²SCAN's known excess of magnetism.", "In r²SCAN+rVV10 the program warned of: unconfirmed state.", "In RPBE the program warned of: unconfirmed state.", "In rev-vdW-DF2 the program warned of: unconfirmed state."]}}, "notes_on_the_results": {"doubts": ["It's magnetic in r²SCAN+rVV10 (34.2 μB over all atoms) but hardly or not at all in rev-vdW-DF2, so that may be r²SCAN's known excess of magnetism.", "In r²SCAN+rVV10 the program warned of: unconfirmed state.", "In RPBE the program warned of: unconfirmed state.", "In rev-vdW-DF2 the program warned of: unconfirmed state."]}}]}, "the_modified_layer": {"about": "All in r²SCAN+rVV10, as means over each group. For the surface's own atoms, two numbers are the values before and after the modification. Bonds are judged by distance. A back bond joins two of the starting surface's atoms, other than H and terminal groups, and counts as broken once it's 25% longer or another atom has gone into it. ICOHP (more negative for a stronger covalent bond, and not a bond energy) and the bond order ICOBI come from our DFT code's own, still provisional projection, and compare only between bonds of the same elements. Bader's charges are left out where their basins are in doubt. Löwdin's depend on the projection, and show only trends.", "added_atoms": [{"atoms": "6 Cl, bonded to 1 V", "height_over_those_Å": 0.84, "Bader_charge_e": -0.43, "Löwdin_charge_e": -0.21, "Cl–V": {"length_Å": 2.148, "ICOHP_eV": -4.73, "ICOBI": 1.05}}, {"atoms": "3 Cl, bonded to 2 V", "height_over_those_Å": 1.44, "Bader_charge_e": -0.54, "Löwdin_charge_e": -0.22, "Cl–V": {"length_Å": 2.348, "range_Å": [2.28, 2.54], "ICOHP_eV": -2.93, "ICOBI": 0.5}}, {"atoms": "2 Cl, bonded to 2 V, with at least one of those over 0.6 Å above it", "height_over_those_Å": 0.29, "Bader_charge_e": -0.56, "Löwdin_charge_e": -0.28, "Cl–V": {"length_Å": 2.392, "range_Å": [2.31, 2.55], "ICOHP_eV": -2.74, "ICOBI": 0.46}}, {"atoms": "1 Cl, bonded to 3 V, with at least one of those over 0.6 Å above it", "height_over_those_Å": -0.08, "Bader_charge_e": -0.6, "Löwdin_charge_e": -0.32, "Cl–V": {"length_Å": 2.59, "range_Å": [2.38, 2.8], "ICOHP_eV": -1.8, "ICOBI": 0.3}}], "lowest_and_highest_added_atom_over_the_starting_top_Å": [0.14, 5.19], "mean_distance_to_the_nearest_like_added_atom_Å": {"Cl": 3.11}, "the_surface's_atoms": [{"atoms": "4 V, bonded to 1 Cl of the added atoms", "rise_Å": 0.12, "Bader_charge_e": [1.68, 1.78], "change_of_Löwdin_charge_e": 0.05, "size_of_the_Hirshfeld_moment_μB": [1.05, 1.04], "back_bonds_an_atom": {"before": 5.2, "kept": 5.0, "broken": 0.2}, "kept_back_bonds": {"to": "N", "length_Å": [2.042, 2.055], "ICOHP_eV": [-3.41, -3.43], "ICOBI": [0.527, 0.529]}}, {"atoms": "1 V, bonded to 2 Cl of the added atoms", "rise_Å": 0.13, "Bader_charge_e": [1.71, 1.75], "change_of_Löwdin_charge_e": -0.02, "size_of_the_Hirshfeld_moment_μB": [0.84, 1.25], "back_bonds_an_atom": {"before": 5.0, "kept": 4.0, "broken": 1.0}, "kept_back_bonds": {"to": "N", "length_Å": [2.029, 2.039], "ICOHP_eV": [-3.55, -3.45], "ICOBI": [0.578, 0.545]}}, {"atoms": "1 lifted V, bonded to 3 Cl of the added atoms", "rise_Å": 2.18, "Bader_charge_e": [1.71, 1.81], "change_of_Löwdin_charge_e": 0.04, "size_of_the_Hirshfeld_moment_μB": [0.93, 0.95], "back_bonds_an_atom": {"before": 5.0, "kept": 1.0, "broken": 4.0, "new": {"N": 1.0}}, "kept_back_bonds": {"to": "N", "length_Å": [2.058, 1.912], "ICOHP_eV": [-3.39, -4.66], "ICOBI": [0.543, 0.801]}}, {"atoms": "1 lifted V, bonded to 4 Cl of the added atoms", "rise_Å": 3.76, "Bader_charge_e": [1.68, 1.88], "change_of_Löwdin_charge_e": 0.07, "size_of_the_Hirshfeld_moment_μB": [1.23, 0.86], "back_bonds_an_atom": {"before": 5.0, "kept": 1.0, "broken": 4.0}, "kept_back_bonds": {"to": "N", "length_Å": [2.055, 1.852], "ICOHP_eV": [-3.4, -5.16], "ICOBI": [0.526, 0.873]}}, {"atoms": "1 lifted V, bonded to 6 Cl of the added atoms", "rise_Å": 4.26, "Bader_charge_e": [1.71, 1.85], "change_of_Löwdin_charge_e": 0.05, "size_of_the_Hirshfeld_moment_μB": [0.84, 1.03], "back_bonds_an_atom": {"before": 5.0, "kept": 0.0, "broken": 5.0}}], "broken_back_bonds_in_the_cell": 15, "the_cell's_net_and_summed_absolute_moments_μB": {"before": [5.45, 36.8], "after": [-0.97, 33.2], "note": "18.7 of that last sum lies on the held atoms at the slab's back, and not in the modified layer."}}, "levels_eV": {"work_function_before_and_after": {"r²SCAN+rVV10": [3.64, 6.38], "RPBE": [3.5, 5.92], "rev-vdW-DF2": [4.04, 6.13]}, "its_change": {"r²SCAN+rVV10": 2.73, "RPBE": 2.42, "rev-vdW-DF2": 2.09}}, "other_structures": {"others_that_r²SCAN+rVV10_relaxed_to_within_0.01_to_0.2_eV_a_cell": 4, "some_with_other_sites_or_bonds (which needn't be the next lowest)": [{"r²SCAN+rVV10_energy_above_this_one_eV_a_cell": 0.59, "added_atoms": "5 Cl bonded to 2 V, with at least one of those over 0.6 Å above it; 4 Cl bonded to 2 V; 3 Cl bonded to 1 V. Broken bonds of the surface's own: 15."}]}, "structure": {"about": "Relaxed in r²SCAN+rVV10, in Cartesian Å, and without its 32 deepest atoms.", "cell": [[8.183, 0.0, 0.0], [0.0, 8.183, 0.0], [0.0, 0.0, 26.0]], "added": ["Cl 2.80 4.47 13.53", "Cl 4.77 7.21 13.43", "Cl 0.38 6.76 13.29", "Cl 6.02 4.19 13.28", "Cl 8.16 1.75 12.79", "Cl 2.94 1.26 12.09", "Cl 2.51 6.59 10.78", "Cl 5.84 1.54 10.75", "Cl 0.30 4.09 10.68", "Cl 6.02 6.33 10.65", "Cl 3.94 3.92 10.64", "Cl 3.97 1.81 8.48"], "others": ["V 4.43 5.36 12.40", "V 1.18 0.02 11.94", "N 0.34 0.19 10.29", "V 7.87 1.93 10.28", "V 0.10 8.07 8.53", "N 8.07 2.06 8.38", "V 5.92 6.15 8.35", "V 0.18 4.21 8.31", "N 0.06 6.17 8.30", "V 3.94 4.12 8.27", "N 4.07 6.13 8.25", "N 2.05 4.21 8.25", "V 2.20 6.21 8.24", "N 6.10 4.24 8.19", "N 6.31 8.07 8.12", "N 1.90 8.16 8.06", "V 8.16 2.06 6.61", "V 6.17 0.06 6.45", "V 6.14 4.00 6.43", "V 2.02 0.06 6.34", "V 8.18 6.14 6.24", "V 2.04 4.00 6.22", "N 8.16 4.05 6.20", "V 4.11 6.25 6.20", "N 6.14 6.13 6.20", "N 4.10 4.07 6.19", "V 4.08 1.94 6.18", "N 2.06 6.14 6.18", "N 8.16 0.04 6.13", "N 6.17 2.03 6.13", "N 4.11 8.18 6.11", "N 2.00 2.03 6.10"]}, "notes_on_the_results": {"doubts": ["In r²SCAN+rVV10 the program warned of: unconfirmed state.", "In RPBE the program warned of: unconfirmed state.", "In rev-vdW-DF2 the program warned of: unconfirmed state.", "Of the starting surface: It's magnetic in r²SCAN+rVV10 (36.8 μB over all atoms) but hardly or not at all in rev-vdW-DF2, so that may be r²SCAN's known excess of magnetism.", "Of the starting surface: In r²SCAN+rVV10 the program warned of: unconfirmed state.", "Of the starting surface: In RPBE the program warned of: unconfirmed state.", "Of the starting surface: In rev-vdW-DF2 the program warned of: unconfirmed state."]}, "run_times": ["r²SCAN+rVV10 relaxation of the starting surface in our DFT code, with other functionals' single points (64 atoms): 5,488 s on 16 vCPUs (AMD EPYC).", "r²SCAN+rVV10 relaxations of a gas in our DFT code, with other functionals' single points, 7 runs (1 to 5 atoms): 29 to 2,565 s each on 8 vCPUs (AMD EPYC, AMD EPYC 9755).", "relaxations with the treatment undone, on the learned potential PET-MAD-S (1.6): 37 s on 32 vCPUs (AMD EPYC 9755).", "r²SCAN+rVV10 relaxations of the surfaces that products leave behind, in our DFT code, with other functionals' single points, 2 runs (63 to 71 atoms): 2,286 to 10,612 s each on 32 vCPUs (AMD EPYC, Intel Xeon 6975P-C).", "basin hopping on the learned potentials PET-MAD-XS and PET-MAD-S (1.6), 2 runs (76 atoms): 1,467 to 1,643 s each on 16 vCPUs (Intel Xeon).", "random changes to structures, with no calculation, 2 runs: 9 to 10 s each on 4 vCPUs (AMD EPYC).", "relaxations with a learned potential, and not DFT, 4 runs (76 atoms): 1 to 18 s each on one shared H100.", "r²SCAN+rVV10 relaxations of a coverage's candidates in our DFT code, with other functionals' single points (76 atoms): 16,138 s on 32 vCPUs (AMD EPYC).", "a look for atoms to remove, on the learned potential PET-MAD-S (1.6): 62 s on 32 vCPUs (AMD EPYC 9755)."]}